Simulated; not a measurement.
{"formula": "MoAl2", "space_group": "Cmcm", "property": "relaxed structure and formation energy", "method": {"name": "r²SCAN", "program": "dft", "known_error": "On alloys and other crystals with few anions or none in our tests, it missed measured formation enthalpies by 0.05 eV per atom and volumes by 1.5% on average. Its competing phases and elements may have used one too. Put on one zero, their energies agreed within 0.13 meV per atom in nine of ten, but about one magnetic run in fifty ended in another state."}, "notes": ["A learned potential took the relaxation's first steps, and DFT finished it. No distortion of lower symmetry was looked for, except any that an order of spins or orbitals brings, so the crystal may be unstable against one.", "The hull is built from a list of measured and predicted phases of these elements, in the same method. Most of those were relaxed by a learned potential and then loosely by DFT, which in a few left the potential's cell as it was.", "In our tests the cohesive energies of 22 transition metals missed by 0.4 eV per atom on average, and a compound carries its elements' errors in proportion.", "The states at the Fermi level are averaged over about 0.1 eV.", "A label such as Al1 counts that element's sites, in the structure's order.", "The formation energy is relative to bcc Mo and fcc Al.", "Our list of phases has no other structure of this formula, so none was compared."], "structure": {"cell": {"a": 3.686, "b": 13.293, "c": 3.678}, "sites": [["Mo", "4c", 0, 0.0964, 0.25], ["Al", "4c", 0, 0.4294, 0.25], ["Al", "4c", 0, 0.7477, 0.25]], "relaxed_in": "r²SCAN", "before_relaxation": {"source": "a calculated one from the Alexandria database", "space_group": "Cmcm", "cell": {"a": 3.7, "b": 13.373, "c": 3.698}, "sites": [["Mo", "4c", 0, 0.0966, 0.25], ["Al", "4c", 0, 0.4297, 0.25], ["Al", "4c", 0, 0.7477, 0.25]]}}, "values": {"formation_energy_eV_per_atom": -0.324, "energy_above_hull_meV_per_atom": 33, "cohesive_energy_eV_per_atom": 4.6, "band_gap_eV": 0.0, "states_at_fermi_level_per_eV_per_atom": 0.28, "unenhanced_sommerfeld_coefficient_mJ_per_K2_per_mol_of_atoms": 0.65, "density_g_per_cm3": 5.53, "volume_Å3_per_atom": 15.02, "magnetic_order": "none", "dimensions_of_bonding": 3, "is_polar": false, "nearest_neighbours_Å": {"Al–Al": 2.6, "Mo–Al": 2.63}, "neighbours": {"Mo": "10 Al at 2.63 to 2.89 Å and 2 Mo at 3.16 Å [cuboctahedron]", "Al1": "6 Mo (4 at 2.63 and 2 at 2.89 Å) and 6 Al (2 at 2.63, 2 at 2.99 and 2 at 3.04 Å) [distorted cuboctahedron]", "Al2": "8 Al (4 at 2.60, 2 at 2.99 and 2 at 3.04 Å) and 4 Mo (2 at 2.73 and 2 at 2.77 Å) [distorted cuboctahedron]"}, "lowest_mixture_of_other_formulas": [{"formula": "Mo3Al8", "space_group": "C2/m", "share_of_atoms": 0.873, "formation_energy_eV_per_atom": -0.372, "structure_is_from": "the Materials Project"}, {"formula": "Mo3Al", "space_group": "Pm-3n", "share_of_atoms": 0.127, "formation_energy_eV_per_atom": -0.257, "structure_is_from": "the Materials Project"}], "energy_above_that_mixture_meV_per_atom": 33}, "measured": ["Measured on MoAl2 (phase not stated): band gap 0 eV (metallic, no gap)."], "notes_on_the_results": {"notes": ["The relaxed crystal is itself among the listed phases, one from Alexandria.", "No lower state came from starting with parallel spins.", "It has no gap, as the valence and conduction bands overlap, by at least 0.50 eV."]}, "run_times": {"relaxation_and_ground_state": ["The learned potential PET-MAD, first guess at the structure, which DFT may not use (6 atoms): 15 s on 4 vCPUs (AMD EPYC).", "r²SCAN single point, 5 runs (6 atoms): from 6 s (384 k-points, light settings) to 10 s (1,080 k-points) on 4 vCPUs (AMD EPYC), summing to 40 s.", "r²SCAN relaxation (6 atoms, 400 k-points, 7 steps): 9 s on 4 vCPUs (AMD EPYC).", "r²SCAN single point with band energies, 2 runs (6 atoms, 512 k-points): 6 s (bands at 400 k-points) and 10 s (bands at 1,286 k-points) on 16 vCPUs (AMD EPYC).", "r²SCAN single point with band energies (6 atoms, 512 k-points, bands at 17 k-points): 7 s on 4 vCPUs (AMD EPYC).", "Together these used 9.0 vCPU-minutes."]}}